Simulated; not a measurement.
{"formula": "AgMg2GaTe4", "space_group": "I-42m", "property": "point defect", "of": {"defect": "interstitial H"}, "method": {"name": "r²SCAN+rVV10 supercell at one k-point, searched from several starting structures in PBEsol, corrected for its size, and set against HSE06's band edges", "program": "VASP 6.6.1, with our DFT code for the band edges and the permittivity, and pydefect 0.10.1 for the correction", "known_error": "Hydrogen's levels were 0.07 eV from measured ones on average in eight semiconductors; formation energies were 0.5 eV off for Schottky and Frenkel pairs, nearly all in halides, and a like calculation of neutral oxygen vacancies was 0.8 eV off."}, "notes": ["Charges from +1 to −1 were calculated, in a supercell of 48 atoms whose images lie 11.9 Å apart. There, at one mean-value k-point, away from Γ, VASP relaxed ten defect structures with PBEsol, and then, with r²SCAN+rVV10, the best at each charge that the defect held. A relaxation stops, often at its first step in the second functional, once it is predicted to gain under 4 meV more in the first or 8 meV in the second, and that gain is counted. One that runs out of steps may have up to 50 meV left. The size correction (after Kumagai and Oba) uses a static permittivity of 8.9.", "H₂ is taken as no richer than at 1000 K and 1 bar, and all else is at 0 K.", "Only its likeliest places were calculated, so a lower one may have been missed. Only the nearest neighbours are listed, so longer bonds may be left out.", "The remaining notes are on the crystal's structure and ground state.", "r²SCAN+rVV10 puts Cu's and Ag's filled d levels too high, so such a compound's gap is typically 0.6 to 1.1 eV too narrow, and can close.", "With spin–orbit coupling a gap in r²SCAN+rVV10 is usually too narrow, so it needn't be nearer the real one than the gap without."], "values": {"host_band_gap_eV": 2.18, "stable_charges": [1, -1], "transition_levels": [{"charges": "+1/-1", "above_valence_band_eV": 1.07, "below_conduction_band_eV": 1.11}], "formation_energy_with_fermi_level_at_valence_band_top_eV": {"+1": 0.81, "-1": 2.95}, "formation_energy_with_fermi_level_in_mid_gap_eV": 1.86, "growth_for_these_energies": {"favours_the_defect": "most", "chemical_potentials_from_elements_at_0_K_eV": {"H": -0.71}, "in_equilibrium_with": ["H₂ gas at 1000 K and 1 bar"]}}, "structure": {"cell": {"a": 6.403, "c": 12.398}, "sites": [["Ag", "2a", 0, 0, 0], ["Mg", "4d", 0, 0.5, 0.25], ["Ga", "2b", 0, 0, 0.5], ["Te", "8i", 0.2383, 0.2383, 0.3792]], "relaxed_in": "r²SCAN+rVV10", "starting_structure": "a calculated one from the Alexandria database"}, "ground_state": {"method": "r²SCAN+rVV10", "program": "our DFT code", "energy_above_hull_meV_per_atom": 15, "magnetic_order": "none"}, "notes_on_the_results": {"notes": ["Aligned by the mean electrostatic potential, HSE06's valence-band top lies 0.29 eV below r²SCAN+rVV10's, and its conduction-band bottom 0.16 eV above r²SCAN+rVV10's, whose gap is 1.73 eV with the supercell's settings. These values leave out spin–orbit coupling, which narrows the ground state's gap by 0.20 eV. Unless it is said below, a deep level stays put while those edges move, so its depth changes by that edge's shift.", "The level (+1/−1) takes more than one electron at once (negative U), and there the charge 0 lies 0.47 eV higher with its hole self-trapped (and its self-interaction taken out).", "At a charge of +1, it has 1 Te at 1.75 Å and 1 Ag at 1.95 Å. At a charge of −1, it has 1 Ga at 1.62 Å, and one Ga atom has moved 1.2 Å towards it.", "The following capture's numbers are only for information, and aren't settled, since one of its two states is never stable. At a charge of 0 the defect can capture an electron from the conduction-band bottom, which frees 1.58 eV. The atoms then move, by 7.8 amu^½ Å in mass-weighted distance, and give 0.40 eV to phonons, so the emission peaks at 1.18 eV. Of that relaxation, 0.10 eV is the correction for the cell's size, mostly for the ions' polarisation beyond it. The motion and its forces are only those within the cell. By the forces that set off that motion, the phonons' mean energy is 19 meV, and so the Huang–Rhys factor is 21. That makes the band 0.21 eV wide at half its height in the cold, and 0.35 eV at 300 K. The two states' parabolas cross 0.86 eV up, which is the classical barrier to capture without light. Any error in HSE06's gap passes into these energies. This capture is at the level (0/−1), 0.60 eV above the valence-band top and 1.58 eV below the conduction-band bottom. That isn't among the levels above, since the state at a charge of 0 misses being stable by 0.47 eV where it comes nearest. In that state the hole traps itself. 59% of its orbital is on one Te, with 10% on one Ag nearby. The Te's 2 bonds to Mg, of 2.69 Å, lengthen by 0.06 Å, and its bond to Ag, of 2.73 Å, lengthens by 0.03 Å. The Te moves 0.45 Å relative to those neighbours.", "With the Fermi level at the valence-band top, the formation energy is 2.35 eV at a charge of 0. By these runs that charge is never stable."]}, "run_times": {"this_property": ["Our DFT code, r²SCAN single point, 2 runs (8 atoms): 10 s (36 k-points) and 12 s (147 k-points) on 4 vCPUs (AMD EPYC).", "Our DFT code, r²SCAN single point with band energies, 3 runs (8 atoms): from 8 s (36 k-points, bands at 3 k-points) to 14 s (36 k-points, bands at 39 k-points) on 4 vCPUs (AMD EPYC), summing to 35 s.", "Our DFT code, HSE06 single point with band energies (8 atoms, 75 k-points, bands at 2 k-points): 93 s on 16 vCPUs (AMD EPYC).", "Our DFT code, r²SCAN DFPT Γ-point phonons, permittivity and Born charges with their ground state (8 atoms, 75 k-points, 7×7×7 k-mesh for the density and further k-points of its own for the field's response): 78 s on 16 vCPUs (AMD EPYC).", "pydefect, finite-size charge corrections, 17 runs: 2 to 3 s each on 4 vCPUs, summing to 44 s.", "Its runs, timed or not, include those on the perfect crystal, and any on an element, but not those behind its hull of competing phases."]}}